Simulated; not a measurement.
{"formula": "Th(SO4)(TeO3)", "space_group": "P2_1/c", "property": "electric field gradients and quadrupole couplings", "method": {"name": "r²SCAN+rVV10", "program": "dft", "known_error": "In our tests on 74 crystals, 83 quadrupole couplings of various elements lay typically 10% from the measured ones, and within 25% four times in five, though small ones can be far off."}, "notes": ["The gradients are for atoms at rest. Vzz is the tensor's principal value of largest size. A coupling is the size of eQVzz/h, for the isotope's tabulated quadrupole moment Q (Stone, IAEA, INDC(NDS)-0833, 2021). A site's number counts its element's sites in the structure's order.", "Spin–orbit coupling is left out, which can move the gradients at and beside Th and Te. In our tests it moved some heavy elements' by next to nothing, and Bi's in Bi₂Se₃ by over half.", "We haven't compared a gradient at Th with measurement, so the known error doesn't cover it.", "The remaining notes are on the crystal's structure and ground state.", "The gap in r²SCAN+rVV10 is typically 20 to 30% too narrow, by our tests."], "caution": "Some of these results are doubtful; see the notes after them.", "structure": {"cell": {"a": 7.453, "b": 13.799, "c": 5.649, "beta": 109.7}, "sites": [["Th", "4e", 0.0887, 0.1329, 0.4186], ["Te", "4e", 0.2424, 0.6266, 0.7728], ["S", "4e", 0.391, 0.1373, 0.1073], ["O", "4e", 0.0695, 0.7197, 0.8234], ["O", "4e", 0.0882, 0.585, 0.4598], ["O", "4e", 0.1386, 0.5412, 0.956], ["O", "4e", 0.2611, 0.218, 0.1331], ["O", "4e", 0.3217, 0.0977, 0.8508], ["O", "4e", 0.3705, 0.0646, 0.2922], ["O", "4e", 0.4144, 0.6728, 0.3246]], "relaxed_in": "r²SCAN+rVV10", "starting_structure": "a measured one from the Crystallography Open Database"}, "values": {"sites": {"Th": {"Vzz_1e21_V_per_m2": 27.7, "asymmetry": 0.83, "isotope": "229Th", "quadrupole_coupling_size_MHz": 2080, "highest_NQR_line_MHz": 566}, "Te": {"Vzz_1e21_V_per_m2": -51.6, "asymmetry": 0.24}, "S": {"Vzz_1e21_V_per_m2": 2.86, "asymmetry": 0.76, "isotope": "33S", "quadrupole_coupling_size_MHz": 4.8, "highest_NQR_line_MHz": 2.62}, "O1": {"Vzz_1e21_V_per_m2": 10.0, "asymmetry": 0.32, "Vzz_axis": "towards a neighbouring Te", "isotope": "17O", "quadrupole_coupling_size_MHz": 6.19, "highest_NQR_line_MHz": 1.82}, "O2": {"Vzz_1e21_V_per_m2": 10.5, "asymmetry": 0.1, "Vzz_axis": "towards a neighbouring Te", "isotope": "17O", "quadrupole_coupling_size_MHz": 6.51, "highest_NQR_line_MHz": 1.95}, "O3": {"Vzz_1e21_V_per_m2": 10.2, "asymmetry": 0.26, "Vzz_axis": "towards a neighbouring Te", "isotope": "17O", "quadrupole_coupling_size_MHz": 6.33, "highest_NQR_line_MHz": 1.88}, "O4": {"Vzz_1e21_V_per_m2": 13.3, "asymmetry": 0.26, "Vzz_axis": "towards a neighbouring S", "isotope": "17O", "quadrupole_coupling_size_MHz": 8.25, "highest_NQR_line_MHz": 2.44}, "O5": {"Vzz_1e21_V_per_m2": 13.6, "asymmetry": 0.12, "Vzz_axis": "towards a neighbouring S", "isotope": "17O", "quadrupole_coupling_size_MHz": 8.41, "highest_NQR_line_MHz": 2.51}, "O6": {"Vzz_1e21_V_per_m2": 12.9, "asymmetry": 0.11, "Vzz_axis": "towards a neighbouring S", "isotope": "17O", "quadrupole_coupling_size_MHz": 7.97, "highest_NQR_line_MHz": 2.38}, "O7": {"Vzz_1e21_V_per_m2": 12.6, "asymmetry": 0.08, "Vzz_axis": "towards a neighbouring S", "isotope": "17O", "quadrupole_coupling_size_MHz": 7.77, "highest_NQR_line_MHz": 2.33}}}, "ground_state": {"method": "r²SCAN+rVV10", "program": "dft", "energy_above_hull_meV_per_atom": 0, "magnetic_order": "none"}, "notes_on_the_results": {"notes": ["By Löwdin's projections, O4's p orbital along the axis of Vzz holds 1.44 electrons, and the two across it 1.77 each on average; O5's p orbital along the axis of Vzz holds 1.44 electrons, and the two across it 1.77 each on average; O6's p orbital along the axis of Vzz holds 1.44 electrons, and the two across it 1.77 each on average. These counts move charge from anions to cations, so they compare only between sites with like neighbours, and to about 0.03 electron. In our tests such counts followed large changes of a gradient, but not always those of about 10%.", "Where the asymmetry is near 1, Vzz's sign and axis say little."]}, "run_times": {"this_property": ["r²SCAN+rVV10 single point with electric field gradients (40 atoms, 90 k-points): 29 s on 16 vCPUs (AMD EPYC).", "r²SCAN+rVV10 single point (40 atoms, 90 k-points): 51 s on 16 vCPUs (AMD EPYC).", "Together these used 21 vCPU-minutes."]}}